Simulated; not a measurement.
{"formula": "La4InSn3", "space_group": "Pmm2", "property": "plasma frequency and Fermi velocity", "method": {"name": "r²SCAN", "program": "The DFT code and BoltzTraP2 26.3.1", "known_error": "In our tests on 28 metals, its plasma frequencies missed the measured ones by 13% in the median and were mostly too high, most of all in the magnets Fe and FeSn, at 1.7 and 2.6 times the measured."}, "notes": ["BoltzTraP2 interpolated the bands from 530 irreducible k-points. The sums over the Fermi surface are at 300 K, without spin–orbit coupling. The plasma frequency is Drude's, unscreened. All electrons are taken to have one mean free path λ, which isn't calculated. Correlations that make electrons heavier are left out.", "These are the figures of the magnetic order that is given, and can change much with that order."], "caution": "The crystal's structure or ground state is in some doubt; see the notes after the results.", "values": {"plasma_frequency_eV": 2.11, "rms_fermi_velocity_1e5_m_per_s": 2.96, "resistivity_times_mean_free_path_1e-16_ohm_m2": 36.3, "lowest_plasma_frequency_eV": 0.98, "highest_plasma_frequency_eV": 3.22, "resistivity_times_mean_free_path_along_best_axis_1e-16_ohm_m2": 16.4, "resistivity_times_mean_free_path_along_worst_axis_1e-16_ohm_m2": 157}, "structure": {"cell": {"a": 4.488, "b": 4.795, "c": 12.076}, "sites": [["La", "1a", 0, 0, 0], ["La", "1b", 0, 0.5, 0.4996], ["La", "1c", 0.5, 0, 0.2773], ["La", "1d", 0.5, 0.5, 0.7774], ["In", "1a", 0, 0, 0.7181], ["Sn", "1b", 0, 0.5, 0.2236], ["Sn", "1c", 0.5, 0, 0.5591], ["Sn", "1d", 0.5, 0.5, 0.0549]], "relaxed_in": "r²SCAN", "starting_structure": "a calculated one from the Alexandria database"}, "ground_state": {"method": "r²SCAN", "program": "dft", "energy_above_hull_meV_per_atom": 16, "magnetic_order": "antiferromagnetic", "kind_of_order_is_decided_in_this_method": false}, "notes_on_the_results": {"notes": ["The plasma frequency is 3.22 eV along a, 1.42 along b and 0.98 along c, with a root mean square of 2.11. On their own k-mesh, these sums have 0.63 states per eV and atom at the Fermi level.", "The resistivity times λ is 16.4 × 10⁻¹⁶ Ω m² along a, 65.2 along b and 157 along c, with a harmonic mean of 36.3.", "The remaining notes are on the crystal's structure and ground state.", "The magnetic order is undecided, since the lowest states are too close to rank with confidence. DFT often gives a metal weak moments that the real one lacks, so this one's may not be real."]}, "run_times": {"this_property": ["r²SCAN single point with band energies, 7 runs (16 atoms, 160 k-points, spin-polarised): from 92 s (bands at 45 k-points) to 5.8 min (bands at 320 k-points) on 16 vCPUs (AMD EPYC), summing to 27 min.", "BoltzTraP2, band interpolation and Boltzmann transport, 4 runs (16 atoms, 20 bands): from 4 s (45 irreducible k-points) to 8 s (530 irreducible k-points) on 4 vCPUs (AMD EPYC), summing to 22 s.", "Together these used 7.2 vCPU-hours."]}}